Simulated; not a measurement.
{"series": "Ions by the loss of Me from MMe2(acac), in the gas", "what_changes": "the central atom, M", "about": "These values are gathered from the members' own records, and the series may have further members that aren't given here. A pair of members is compared in the methods that have both. The methods disagree on it if two put it in opposite orders, each by more than any stated margin, and it's otherwise too close to tell if one is within that margin. Signs are counted likewise. A percentage is null where the mean size is within the margin. Agreement between methods doesn't show that they're right.", "quantities": [{"quantity": "the threshold at 0 K of dissociative attachment, with the electron on what is lost, in eV", "methods_and_checks": ["A threshold is the least energy that an electron has to bring for the parts at rest, with no barrier or resonance calculated, and a negative one means that the step gives out energy. Single points in PySCF, in a triple-zeta basis with diffuse functions (quadruple zeta for CCSD(T)), on ωB97X-D3(BJ) structures, with a shared spin–orbit shift and, unless the value is vertical, zero-point energy. A member may never have been made. Each ion has the lowest form that any start reached. Other isomers weren't searched for, and may lie lower. Thresholds of attachment aren't checked against measurements."], "members": [{"member": "e⁻ + BMe2(acac) → BMe(acac) + CH3⁻", "ωB97M-V": 2.25, "PBE0-D3(BJ)": 2.24, "r²SCAN-D4": 2.16, "B2GP-PLYP-D3(BJ)": 2.31, "CCSD(T)": 2.21}, {"member": "e⁻ + AlMe2(acac) → AlMe(acac) + CH3⁻", "ωB97M-V": 3.84, "PBE0-D3(BJ)": 3.68, "r²SCAN-D4": 3.61, "B2GP-PLYP-D3(BJ)": 3.74, "CCSD(T)": 3.7}, {"member": "e⁻ + GaMe2(acac) → GaMe(acac) + CH3⁻", "ωB97M-V": 3.33, "PBE0-D3(BJ)": 3.34, "r²SCAN-D4": 3.23, "B2GP-PLYP-D3(BJ)": 3.39}, {"member": "e⁻ + InMe2(acac) → InMe(acac) + CH3⁻", "ωB97M-V": 2.8, "PBE0-D3(BJ)": 2.79, "r²SCAN-D4": 2.65, "B2GP-PLYP-D3(BJ)": 2.81}], "agreement": {"margin": 0.05, "all methods": {"on_each_member's_sign": {"agree": 4, "disagree": 0}, "on_each_pair's_order": {"agree": 6, "disagree": 0}}, "PBE0-D3(BJ) against ωB97M-V": {"on_each_member's_sign": {"agree": 4, "disagree": 0}, "on_each_pair's_order": {"agree": 6, "disagree": 0}, "mean_difference": -0.0425, "mean_absolute_difference_as_percent_of_the_mean_size": 1.6, "mean_absolute_difference_in_changes_between_members_as_percent_of_their_mean_size": 9.6}, "r²SCAN-D4 against ωB97M-V": {"on_each_member's_sign": {"agree": 4, "disagree": 0}, "on_each_pair's_order": {"agree": 6, "disagree": 0}, "mean_difference": -0.142, "mean_absolute_difference_as_percent_of_the_mean_size": 4.7, "mean_absolute_difference_in_changes_between_members_as_percent_of_their_mean_size": 8.9}, "B2GP-PLYP-D3(BJ) against ωB97M-V": {"on_each_member's_sign": {"agree": 4, "disagree": 0}, "on_each_pair's_order": {"agree": 6, "disagree": 0}, "mean_difference": 0.0075, "mean_absolute_difference_as_percent_of_the_mean_size": 1.9, "mean_absolute_difference_in_changes_between_members_as_percent_of_their_mean_size": 10.0}, "CCSD(T) against ωB97M-V": {"on_each_member's_sign": {"agree": 2, "disagree": 0}, "on_each_pair's_order": {"agree": 1, "disagree": 0}, "mean_difference": -0.09, "mean_absolute_difference_as_percent_of_the_mean_size": 3.0, "mean_absolute_difference_in_changes_between_members_as_percent_of_their_mean_size": 6.3}}}, {"quantity": "the threshold at 0 K of dissociative ionisation, in eV", "methods_and_checks": ["A threshold is the least energy that an electron has to bring for the parts at rest, with no barrier or resonance calculated, and a negative one means that the step gives out energy. Single points in PySCF, in a triple-zeta basis with diffuse functions (quadruple zeta for CCSD(T)), on ωB97X-D3(BJ) structures, with a shared spin–orbit shift and, unless the value is vertical, zero-point energy. A member may never have been made. Each ion has the lowest form that any start reached. Other isomers weren't searched for, and may lie lower. The check that follows covers only the members that are marked as within it. On 16 measured thresholds of dissociative ionisation (of halomethanes, three hydrides and three carbonyls), ωB97M-V is off by a mean of 0.25 eV (2.1%), which passes the limit of 3% that was set beforehand, as do its trends."], "members": [{"member": "e⁻ + BMe2(acac) → BMe(acac)⁺ + CH3 + 2 e⁻", "ωB97M-V": 8.06, "PBE0-D3(BJ)": 8.0, "r²SCAN-D4": 7.89, "B2GP-PLYP-D3(BJ)": 7.98, "CCSD(T)": 8.15}, {"member": "e⁻ + AlMe2(acac) → AlMe(acac)⁺ + CH3 + 2 e⁻", "ωB97M-V": 8.62, "PBE0-D3(BJ)": 8.57, "r²SCAN-D4": 8.48, "B2GP-PLYP-D3(BJ)": 8.54, "CCSD(T)": 8.67}, {"member": "e⁻ + InMe2(acac) → InMe(acac)⁺ + CH3 + 2 e⁻", "ωB97M-V": 8.6, "PBE0-D3(BJ)": 8.47, "r²SCAN-D4": 8.38, "B2GP-PLYP-D3(BJ)": 8.5}], "agreement": {"margin": 0.05, "all methods": {"on_each_member's_sign": {"agree": 3, "disagree": 0}, "on_each_pair's_order": {"agree": 2, "disagree": 0, "too_close_to_tell": 1}}, "PBE0-D3(BJ) against ωB97M-V": {"on_each_member's_sign": {"agree": 3, "disagree": 0}, "on_each_pair's_order": {"agree": 2, "disagree": 0, "too_close_to_tell": 1}, "mean_difference": -0.08, "mean_absolute_difference_as_percent_of_the_mean_size": 0.9, "mean_absolute_difference_in_changes_between_members_as_percent_of_their_mean_size": 14.3}, "r²SCAN-D4 against ωB97M-V": {"on_each_member's_sign": {"agree": 3, "disagree": 0}, "on_each_pair's_order": {"agree": 2, "disagree": 0, "too_close_to_tell": 1}, "mean_difference": -0.177, "mean_absolute_difference_as_percent_of_the_mean_size": 2.1, "mean_absolute_difference_in_changes_between_members_as_percent_of_their_mean_size": 14.3}, "B2GP-PLYP-D3(BJ) against ωB97M-V": {"on_each_member's_sign": {"agree": 3, "disagree": 0}, "on_each_pair's_order": {"agree": 2, "disagree": 0, "too_close_to_tell": 1}, "mean_difference": -0.0867, "mean_absolute_difference_as_percent_of_the_mean_size": 1.0, "mean_absolute_difference_in_changes_between_members_as_percent_of_their_mean_size": 3.6}, "CCSD(T) against ωB97M-V": {"on_each_member's_sign": {"agree": 2, "disagree": 0}, "on_each_pair's_order": {"agree": 1, "disagree": 0}, "mean_difference": 0.07, "mean_absolute_difference_as_percent_of_the_mean_size": 0.8, "mean_absolute_difference_in_changes_between_members_as_percent_of_their_mean_size": 7.1}}}, {"quantity": "the threshold at 0 K of dissociative attachment, with the electron on what remains, in eV", "methods_and_checks": ["A threshold is the least energy that an electron has to bring for the parts at rest, with no barrier or resonance calculated, and a negative one means that the step gives out energy. Single points in PySCF, in a triple-zeta basis with diffuse functions (quadruple zeta for CCSD(T)), on ωB97X-D3(BJ) structures, with a shared spin–orbit shift and, unless the value is vertical, zero-point energy. A member may never have been made. Each ion has the lowest form that any start reached. Other isomers weren't searched for, and may lie lower. Thresholds of attachment aren't checked against measurements."], "members": [{"member": "e⁻ + BMe2(acac) → BMe(acac)⁻ + CH3", "ωB97M-V": 2.38, "PBE0-D3(BJ)": 2.35, "r²SCAN-D4": 2.21, "B2GP-PLYP-D3(BJ)": 2.28, "CCSD(T)": 2.22}, {"member": "e⁻ + AlMe2(acac) → AlMe(acac)⁻ + CH3", "note": "The singlet of AlMe(acac)⁻ lies too close to its triplet to be sure of its spin.", "ωB97M-V": 3.15, "PBE0-D3(BJ)": 2.78, "r²SCAN-D4": 2.59, "B2GP-PLYP-D3(BJ)": 3.0, "CCSD(T)": 2.9}, {"member": "e⁻ + InMe2(acac) → InMe(acac)⁻ + CH3", "ωB97M-V": 1.3, "PBE0-D3(BJ)": 1.26, "r²SCAN-D4": 1.09, "B2GP-PLYP-D3(BJ)": 1.21}], "agreement": {"margin": 0.05, "all methods": {"on_each_member's_sign": {"agree": 3, "disagree": 0}, "on_each_pair's_order": {"agree": 3, "disagree": 0}}, "PBE0-D3(BJ) against ωB97M-V": {"on_each_member's_sign": {"agree": 3, "disagree": 0}, "on_each_pair's_order": {"agree": 3, "disagree": 0}, "mean_difference": -0.147, "mean_absolute_difference_as_percent_of_the_mean_size": 6.4, "mean_absolute_difference_in_changes_between_members_as_percent_of_their_mean_size": 18.4}, "r²SCAN-D4 against ωB97M-V": {"on_each_member's_sign": {"agree": 3, "disagree": 0}, "on_each_pair's_order": {"agree": 3, "disagree": 0}, "mean_difference": -0.313, "mean_absolute_difference_as_percent_of_the_mean_size": 13.8, "mean_absolute_difference_in_changes_between_members_as_percent_of_their_mean_size": 21.1}, "B2GP-PLYP-D3(BJ) against ωB97M-V": {"on_each_member's_sign": {"agree": 3, "disagree": 0}, "on_each_pair's_order": {"agree": 3, "disagree": 0}, "mean_difference": -0.113, "mean_absolute_difference_as_percent_of_the_mean_size": 5.0, "mean_absolute_difference_in_changes_between_members_as_percent_of_their_mean_size": 3.2}, "CCSD(T) against ωB97M-V": {"on_each_member's_sign": {"agree": 2, "disagree": 0}, "on_each_pair's_order": {"agree": 1, "disagree": 0}, "mean_difference": -0.205, "mean_absolute_difference_as_percent_of_the_mean_size": 7.4, "mean_absolute_difference_in_changes_between_members_as_percent_of_their_mean_size": 11.7}}}]}